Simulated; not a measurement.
{"title": "A matched pair for the selective deposition of Mo: MoCl₅, with EtOH as the inhibitor, on Mo(110) and on HfO₂", "precursor": "MoCl₅ [molybdenum pentachloride]", "inhibitor": "EtOH [ethanol]", "co-reactant": "H₂ [hydrogen]", "series": ["Selective deposition: MoCl₅ [molybdenum pentachloride], after each inhibitor, on two surfaces. The first is bare Mo(110), and the second is amorphous HfO₂ with 6.7 OH per nm²", "Selective deposition: MoCl₅ [molybdenum pentachloride], after EtOH [ethanol], on two surfaces. The first is bare Mo(110), and the second is each member in turn"], "method": "Plane-wave PAW DFT, on periodic slabs. Learned potentials quenched any glass and proposed the poses and paths, and r²SCAN+rVV10 refined the lowest, so it gives the structures, bond lengths and charges. The other functionals' energies are single points on those structures, with hybrids only where the slab has a gap. A lower pose or path may exist, and only a few sorts of first reaction were searched. On a layer those were up to three sorts at what is left of the surface, and one attack on the inhibitor.", "known_errors": "Such calculations failed our test of whether they predict a measured selectivity. A kinetic rule, which we fixed beforehand, turned their energies into a call of growth on one surface, on the other, or with no selectivity. It was right for 22 of 50 published cases (44%), where always saying “no selectivity” is right for 25. Of the 25 selective cases it got 6 and had 3 backwards, and it called 9 of the other 25 selective. Where all the functionals agreed it was right for 19 of 38. On 24 further cases it got 11, as does that same guess. This tests the slabs, the energies and that rule together, and says nothing of any one energy's accuracy. The simpler comparisons of rates that are given here weren't tested themselves, and neither they nor the methods' agreement should be read as a forecast of whether or where a film grows. Each surface is one small, ideal patch, which is taken to stay as it is. A rate is that of the most reactive site that was found, however scarce, so a face with few such sites can seem as reactive as one with many. Steps, grain boundaries, dirt, later reactions, the precursor's decomposition in the gas and the growth of nuclei are left out, so a ratio of first steps' rates isn't a film's selectivity. This method's transition states missed our check against measurements: r²SCAN+rVV10 put 18 of 19, mostly of small molecules on silicon and metals, lower against the gas than experiments do, and was off by 0.38 eV on average (76% of their mean size, or 3.7 decades in a rate at 250 °C), and rev-vdW-DF2 by 0.30 eV (59%). A second check judged r²SCAN+rVV10's mean errors by pass marks that we fixed beforehand. Its measurements are mostly of small molecules, and its desorptions mostly of weakly bound ones, near 200 K. The 55 free-energy barriers to desorption from metals were 22% off, mostly too high, which passes, but is no better than guessing one value for all (rev-vdW-DF2 was 30% off, mostly too low, and misses). Without Au and Ag r²SCAN+rVV10's error is 32%, which would miss. The 31 on bare oxides and graphite were 18% off, which passes (rev-vdW-DF2 was 29% off, and misses). The 20 prefactors of desorption were 1.5 decades off, mostly too high, which only just passes, but is no better than guessing one value for all. The 16 free-energy barriers to a first reaction on metals were 26% off, mostly too low, which misses (rev-vdW-DF2 was 26% off, mostly too low, and misses). The 14 free-energy barriers to a layer's decomposition on metals were 51% off, mostly too high, which misses, and is no better than guessing one value for all (rev-vdW-DF2 was 50% off, and misses). The worst was four times too high, in a perfect layer that left its fragments no free site, and 3 more layers gave no value. The 10 chances that a precursor reacts at a collision were 4.2 decades off, too high in 8, which misses, and is no better than guessing one value for all (rev-vdW-DF2 was 4.0 decades off, too high in 8, and misses). About half of those references are our estimates from the dose that saturates a face, whereas the calculation is for its best site. The 12 chances that H₂ or CH₄ reacts at a collision with a metal were 1.6 decades off, too high in 12, which passes (rev-vdW-DF2 was 1.0 decades off, too high in 10, and passes). The 43 full layers' densities were 27% off, which misses. On metals the outcome was right for 42 of 43 molecules that react on heating, and 18 of 27 that leave whole, which misses. Another 5 of its slowest cases hadn't ended. No rate was checked for a precursor of Mo, Ru or Hf, on a native oxide, or for any precursor on a layer.", "definitions": "Energies are electronic ones, in eV, with no zero-point term. A binding energy, a top and a reaction energy count from the surface and the molecule apart, and are negative where they lie lower. A reaction's top is its highest saddle, or what stands in for one, and its products may lie higher still. Its barrier is that top above the whole molecule's bound state, as it's given. No barrier was searched between that state and the gas or a path's start, so the desorption barrier is taken as the binding's size. A reaction's values are those of the site where its path was followed, and its product may lie lower at another. A table of the fastest reaction's rates takes each method's own fastest at each temperature. But on a layer each reaction's way in from the gas was followed too, and gives the top where it's the harder step. A layer's loss counts from the intact layer, with any co-reactant apart. It's that of one of the better-held molecules, so a weaker one may go sooner, and the last ones later. A method that has no value for it is given r²SCAN+rVV10's in the fates. Those and the uptakes are a freshly dosed layer's, before any co-reactant. A star marks what is bound to the surface, and ·H a molecule or ligand that has taken up a hydrogen.", "rates": {"about": "Rates are by transition-state theory, from each named method's energies on r²SCAN+rVV10's structures, with a value for each temperature. The spread is the range of the methods' logarithms. rev-vdW-DF2 and optB88-vdW are close kin, so their agreement shows little. Gases are ideal, with their translation, rigid rotation, symmetry number and spin. Calculated vibrations are r²SCAN+rVV10's harmonic ones, of the whole molecule and of the surface's light atoms that it engages. A small imaginary one counts as real, and any under 50 cm⁻¹ is raised to that. Vibrations from the clean face are r²SCAN+rVV10's harmonic ones for the same sort of state without the inhibitor, so they leave out any entropy that crowding takes. Estimated vibrations come from a rule of ours, which turns a gas's rigid motions into soft vibrations and is fitted to calculated ones, so their prefactors are only typical ones. On 919 calculated states, most of them outside that fit, it misses the free energy's thermal part by 12% on average (about 13-fold in a rate at 280 °C), and by far more with bulky ligands, so it's shifted to match a like calculated state where there is one. Every site is taken to cover 0.2 nm², to match the calculated one, to ignore its neighbours and to trap each molecule that strikes it while it's empty. Desorption follows from that by detailed balance. “At once” marks a constant over kT/h, about 10¹³ s⁻¹, where this theory fails and no spread is given. A reaction's rate is how fast an unreacted site is converted for good, if that were its only reaction. A product can fall back until its by-product leaves, or until a further step uses it up, which is assumed to take a second. Only the time that a site spends unreacted is counted, so a rate can exceed that step's. A reaction with no barrier, whose product lies below the bound molecule, is taken straight from the gas, with no wait as that molecule, so its rate is an upper limit. A layer's group that leaves as a molecule counts as lost only once it's in the gas. An H atom that splits off an arriving molecule on a metal is assumed not to return. The rate includes the wait for a molecule, so it can't exceed the collisions, and methods that all reach that limit may still differ on the barrier. Tunnelling, other conformers and a weakly bound molecule's free gliding are left out, so the spread isn't the whole error. These are single steps on an ideal face, and not rates of growth.", "celsius": [250, 400, 550], "pressures_Pa": {"precursor": 10, "inhibitor": 100, "co-reactant": 100}}, "surfaces": {"Mo(110)": {"is": "bare Mo(110)", "work_function_eV": {"r²SCAN+rVV10": 4.74}}, "HfO₂": {"is": "amorphous HfO₂ with 6.7 OH per nm²", "note": "This is one patch of 1.2 nm² of one glass, whose sites differ from each other and from other patches'.", "slab's_band_edges_from_the_vacuum_eV": {"r²SCAN+rVV10": {"highest_filled": -5.69, "lowest_empty": -1.4}, "HSE06-D3(BJ)": {"highest_filled": -6.39, "lowest_empty": -1.07}}}}, "precursor_on_the_clean_surfaces": {"Mo(110)": {"cell": "1.12 nm², 64 atoms before the gas, 3×3 k-points and 510 eV", "doubts": ["Some of these results are doubtful; see the notes after them."], "whole_molecule": {"held_by": "4 bonds between its Mo and the face's Mo and 8 bonds between its Cl and the face's Mo", "shortest_distances_Å": {"its Mo to the face's Mo": 2.58, "its Cl to the face's Mo": 2.41}, "its_most_stretched_bond": "Mo–Cl, by 16%", "bader_charge_of_the_bound_molecule_e": -1.8, "binding_energy_eV": {"r²SCAN+rVV10": -6.78, "rev-vdW-DF2": -6.31, "optB88-vdW": -6.23, "spread": "0.55 eV (8%)"}, "vibrations": "calculated", "desorption": {"log10_prefactor_per_second_at_400_C": 17.4, "log10_rate_constant_per_second": {"r²SCAN+rVV10": [-46.6, -32.3, -23.3], "rev-vdW-DF2": [-42.0, -28.8, -20.4], "optB88-vdW": [-41.3, -28.2, -19.9], "spread": [4.1]}}}, "fastest_reaction_by_r²SCAN+rVV10_at_400_C": {"equation": "MoCl₅ → MoCl₄* + Cl*", "doubts": ["Some of these results are doubtful; see the notes after them."], "sort": "scission of its Mo–Cl bond", "bader_charge_of_the_gas's_atoms_at_its_end_e": -2.19, "reaction_energy_eV": {"r²SCAN+rVV10": -7.56, "rev-vdW-DF2": -6.98, "optB88-vdW": -6.85, "spread": "0.71 eV (9%)"}, "vibrations": "calculated", "notes_on_the_results": {"doubts": ["No barrier was found on the path to its product, so its rate is an upper limit."]}}, "notes_on_the_results": {"doubts": ["The search for poses also met a reacted state (MoCl₅ → MoCl₃* + Cl* + Cl*) at about -7.7 eV in r²SCAN+rVV10, below the bound molecule and every product on the surface that is given. No path to it is given, so the molecule may be held more firmly than these values and rates suggest."]}}, "HfO₂": {"cell": "1.19 nm², 105 atoms before the gas, 1×1 k-points and 540 eV", "doubts": ["Some of these results are doubtful; see the notes after them."], "whole_molecule": {"held_by": "1 bond between its Mo and the face's O, 2 bonds between its Cl and the face's Hf and 2 hydrogen bonds between its Cl and the face's H", "shortest_distances_Å": {"its Mo to the face's O": 1.77, "its Cl to the face's Hf": 2.7, "its Cl to the face's H": 2.26}, "its_most_stretched_bond": "Mo–Cl, by 14%", "bader_charge_of_the_bound_molecule_e": -0.58, "binding_energy_eV": {"r²SCAN+rVV10": -2.93, "rev-vdW-DF2": -2.46, "optB88-vdW": -2.71, "HSE06-D3(BJ)": -3.1, "ωB97M-V": -3.12, "spread": "0.66 eV (23%)"}, "vibrations": "calculated", "desorption": {"log10_prefactor_per_second_at_400_C": 17.8, "log10_rate_constant_per_second": {"r²SCAN+rVV10": [-9.3, -3.2, 0.6], "rev-vdW-DF2": [0.4, 3.5], "optB88-vdW": [-7.1, -1.5, 2.0], "HSE06-D3(BJ)": [-10.8, -4.4, -0.4], "ωB97M-V": [-11.0, -4.6, -0.5]}}}, "fastest_reaction_by_r²SCAN+rVV10_at_400_C": {"equation": "O–H* + MoCl₅ → O–MoCl₄* + HCl", "doubts": ["Some of these results are doubtful; see the notes after them."], "sort": "exchange of its Cl with the face's O–H", "lengths_at_its_top_Å": {"O–H, parting": 2.71, "H–Cl, forming": 1.29, "Mo–O, forming": 1.71}, "reaction_energy_with_the_by_product_in_the_gas_eV": {"r²SCAN+rVV10": -1.57, "rev-vdW-DF2": -1.34, "optB88-vdW": -1.49, "HSE06-D3(BJ)": -1.96, "ωB97M-V": -1.87, "spread": "0.62 eV (39%)"}, "the_same_with_the_product_settled_to_a_lower_form_which_the_rates_do_not_use_eV": {"r²SCAN+rVV10": -2.19, "rev-vdW-DF2": -1.84, "optB88-vdW": -2.0, "HSE06-D3(BJ)": -2.39, "ωB97M-V": -2.46, "spread": "0.62 eV (28%)"}, "desorption_barrier_of_the_by_product_eV": {"r²SCAN+rVV10": 0.6, "rev-vdW-DF2": 0.53, "optB88-vdW": 0.63, "HSE06-D3(BJ)": 0.62, "ωB97M-V": 0.54, "spread": "0.10 eV (17%)"}, "vibrations": "calculated and estimated", "notes_on_the_results": {"doubts": ["Its saddle is very loose, or another motion's."]}}, "other_reactions": [{"r²SCAN+rVV10": {"reaction_energy_eV": -3.57}}], "notes_on_the_results": {"doubts": ["The face has rearranged under the bound molecule, in that 1 of its Hf–O and 1 of its O–H bonds parted. The binding includes that, and no barrier to it was searched for.", "D3's coefficients for Mo switch near these structures, by a step of about 0.10 eV for each such atom, so HSE06-D3(BJ)'s values are less sure."]}}}, "inhibitor_on_the_clean_surfaces": {"Mo(110)": {"cell": "1.12 nm², 64 atoms before the gas, 3×3 k-points and 540 eV", "whole_molecule": {"held_by": "2 bonds between its O and the face's Mo", "shortest_distances_Å": {"its O to the face's Mo": 2.36}, "its_most_stretched_bond": "C–O, by 3%", "bader_charge_of_the_bound_molecule_e": -0.04, "binding_energy_eV": {"r²SCAN+rVV10": -1.08, "rev-vdW-DF2": -0.92, "optB88-vdW": -0.96, "spread": "0.16 eV (15%)"}, "vibrations": "calculated", "desorption": {"log10_prefactor_per_second_at_400_C": 16.4, "log10_rate_constant_per_second": {"r²SCAN+rVV10": [7.1, 9.2, 10.5], "rev-vdW-DF2": [8.7, 10.4, 11.5], "optB88-vdW": [8.4, 10.2, 11.3], "spread": [1.6, 1.2, 1.0]}}}, "fastest_reaction_by_r²SCAN+rVV10_at_400_C": {"equation": "EtOH → OEt* + H*, by O–H scission", "sort": "scission of its O–H bond", "lengths_at_its_top_Å": {"O–H, parting": 1.18}, "bader_charge_of_the_gas's_atoms_at_its_end_e": -1.13, "reaction_energy_eV": {"r²SCAN+rVV10": -2.75, "rev-vdW-DF2": -2.48, "optB88-vdW": -2.53, "spread": "0.27 eV (10%)"}, "vibrations": "calculated", "log10_prefactor_per_second_at_400_C": 13.1}, "other_reactions": [{"equation": "EtOH → C₂H₅O* + H*, by C–H scission", "r²SCAN+rVV10": {"reaction_energy_eV": -1.66}}]}, "HfO₂": {"cell": "1.19 nm², 105 atoms before the gas, 1×1 k-points and 540 eV", "whole_molecule": {"held_by": "1 bond between its O and the face's Hf and 1 hydrogen bond between its H and the face's O", "shortest_distances_Å": {"its O to the face's Hf": 2.28, "its H to the face's O": 1.73}, "its_most_stretched_bond": "O–H, by 4%", "bader_charge_of_the_bound_molecule_e": 0.01, "binding_energy_eV": {"r²SCAN+rVV10": -1.2, "rev-vdW-DF2": -1.04, "optB88-vdW": -1.2, "HSE06-D3(BJ)": -1.16, "ωB97M-V": -1.21, "spread": "0.17 eV (14%)"}, "vibrations": "calculated", "desorption": {"log10_prefactor_per_second_at_400_C": 17.3, "log10_rate_constant_per_second": {"r²SCAN+rVV10": [7.0, 9.3, 10.7], "rev-vdW-DF2": [8.5, 10.5, 11.7], "optB88-vdW": [7.0, 9.3, 10.8], "HSE06-D3(BJ)": [7.3, 9.6, 11.0], "ωB97M-V": [6.9, 9.3, 10.7], "spread": [1.6, 1.2, 1.0]}}}, "fastest_reaction_by_r²SCAN+rVV10_at_400_C": {"equation": "OH* + EtOH → OEt* + H₂O", "sort": "condensation of its O–H with the face's O–H group", "lengths_at_its_top_Å": {"O–H, parting": 1.18, "H–O, forming": 1.24, "Hf–O, forming": 2.22}, "reaction_energy_with_the_by_product_in_the_gas_eV": {"r²SCAN+rVV10": -0.07, "rev-vdW-DF2": -0.04, "optB88-vdW": -0.09, "HSE06-D3(BJ)": -0.12, "ωB97M-V": -0.05, "spread": "0.08 eV"}, "desorption_barrier_of_the_by_product_eV": {"r²SCAN+rVV10": 0.97, "rev-vdW-DF2": 0.82, "optB88-vdW": 0.91, "HSE06-D3(BJ)": 0.85, "ωB97M-V": 0.98, "spread": "0.16 eV (16%)"}, "vibrations": "calculated", "log10_prefactor_per_second_at_400_C": 13.1}, "other_reactions": [{"equation": "EtOH → OEt* + H*, by O–H scission", "r²SCAN+rVV10": {"reaction_energy_eV": -1.04}, "notes_on_the_results": {"doubts": ["At 400 °C its product mostly falls back."]}}]}}, "inhibitor_layers": {"Mo(110)": {"form": "a layer of C₂H₅O from EtOH, held by O–Mo bonds (EtOH → C₂H₅O* + ½ H₂)", "molecules_in_the_cell": 9, "molecules_per_nm2": 5.9, "height_Å": 4.6, "bonds_to_the_face": {"O–Mo": {"for_each_molecule": 2.9, "mean_Å": 2.21}}, "share_of_the_face_hidden_from_above": 0.95, "widest_opening_from_above_Å": 1.1, "widest_opening_with_one_missing_Å": 2.2, "energy_of_adding_the_first_eV": {"r²SCAN+rVV10": -2.02, "rev-vdW-DF2": -1.87, "optB88-vdW": -1.95, "spread": "0.15 eV (7%)"}, "loss_by_heat": {"equation": "C₂H₅O* → C₂H₅* + O*", "doubts": ["Some of these results are doubtful; see the notes after them."], "reaction_energy_eV": {"r²SCAN+rVV10": -0.83, "rev-vdW-DF2": -0.69, "optB88-vdW": -0.66, "spread": "0.17 eV (20%)"}, "vibrations": "calculated and estimated", "log10_rate_of_crossing_its_top_per_molecule_per_second": {"r²SCAN+rVV10": [4.6, 6.6, 7.9], "rev-vdW-DF2": [5.2, 7.1, 8.3], "optB88-vdW": [7.2, 8.3]}, "notes_on_the_results": {"doubts": ["In C₂H₅O* → C₂H₅* + O* nothing was followed to the gas. Its products were reached by no joined path, and may still lie far above their lowest places. So the molecule may decompose nearly as fast as it crosses that top.", "Its reaction energy is that of a lower form of the product, to which no way was calculated.", "The layer is crowded, in that its weakest molecule gains 1.0 eV less than a lone one in r²SCAN+rVV10. Any one molecule's loss can relieve that, so a fast loss may only thin the layer."]}}}, "HfO₂": {"form": "a layer of C₂H₅O from EtOH, held by O–Hf bonds, in place of some of the face's OH (EtOH + OH* → C₂H₅O* + H₂O)", "molecules_in_the_cell": 7, "molecules_per_nm2": 5.9, "height_Å": 2.4, "bonds_to_the_face": {"O–Hf": {"for_each_molecule": 1.7, "mean_Å": 2.14}}, "share_of_the_face_hidden_from_above": 0.85, "widest_opening_from_above_Å": 3.0, "widest_opening_with_one_missing_Å": 3.3, "face's_protons_left_in_the_cell": {"O–H": 1}, "energy_of_adding_the_first_eV": {"r²SCAN+rVV10": -0.16, "rev-vdW-DF2": -0.15, "HSE06-D3(BJ)": -0.18, "ωB97M-V": -0.16}, "loss_by_heat": {"equation": "C₂H₅O* + H* → EtOH", "reaction_energy_with_the_by_product_in_the_gas_eV": {"r²SCAN+rVV10": 1.13, "optB88-vdW": 1.02, "HSE06-D3(BJ)": 1.08, "ωB97M-V": 1.12}, "vibrations": "calculated", "log10_rate_per_molecule_per_second": {"r²SCAN+rVV10": [8.0, 9.9, 10.7], "rev-vdW-DF2": [9.7, 10.6, 11.2], "optB88-vdW": [8.9, 10.4, 11.1], "HSE06-D3(BJ)": [8.4, 9.9, 10.7], "ωB97M-V": [7.9, 9.5, 10.3], "spread": [1.8, 1.1, 0.9]}, "notes_on_the_results": {"doubts": ["The step C₂H₅O* + H* → EtOH uses up a cell's 1 remaining acidic H, so by itself it can take at most 1 of its 7 molecules, and only thins the layer."]}}, "loss_by_H₂": {"equation": "C₂H₅O* + H₂ → EtOH + H*", "reaction_energy_with_the_by_product_in_the_gas_eV": {"r²SCAN+rVV10": 1.65, "rev-vdW-DF2": 1.55, "optB88-vdW": 1.73, "HSE06-D3(BJ)": 1.49, "ωB97M-V": 1.58, "spread": "0.24 eV (15%)"}, "vibrations": "calculated", "log10_rate_per_molecule_per_second": {"r²SCAN+rVV10": [-8.0, -3.0], "rev-vdW-DF2": [-7.5, -4.9, -3.3], "optB88-vdW": [-8.8, -3.5], "HSE06-D3(BJ)": [-7.0, -4.5, -3.0], "ωB97M-V": [-7.7, -5.1, -3.5]}}}}, "precursor_on_a_full_layer": {"Mo(110)": {"note": "These take the layer as given, though r²SCAN+rVV10 doesn't show it to stay at 250 or 400 or 550 °C.", "cell": "1.54 nm², with 160 atoms in the slab and its layer, 2×2 k-points and a cutoff of 540 eV", "doubts": ["Some of these results are doubtful; see the notes after them."], "not_searched": ["No further reaction was searched, since in the learned potential the precursor reacts freely with the face itself."], "whole_molecule": {"held_by": "the charge that it has traded with the surface, with no bond or hydrogen bond, going by distances", "shortest_distances_Å": {"its Mo to an inhibitor's H": 2.81}, "height_of_its_Mo_above_the_undisturbed_layer's_highest_heavy_atom_Å": 2.4, "bader_charge_of_the_bound_molecule_e": -0.9, "binding_energy_eV": {"r²SCAN+rVV10": -2.65, "rev-vdW-DF2": -2.12, "optB88-vdW": -2.4, "spread": "0.53 eV (20%)"}, "vibrations": "estimated", "desorption": {"log10_prefactor_per_second_at_400_C": 16.8, "log10_rate_constant_per_second": {"r²SCAN+rVV10": [-7.3, -1.9, 1.5], "rev-vdW-DF2": [-2.2, 2.1, 4.8], "optB88-vdW": [-4.9, 0.0, 3.0], "spread": [5.1, 4.0, 3.3]}}}, "fastest_reaction_by_r²SCAN+rVV10_at_400_C": {"equation": "MoCl₅ → MoCl₄* + Cl*", "doubts": ["Some of these results are doubtful; see the notes after them."], "sort": "scission of its Mo–Cl bond", "reaction_energy_eV": {"r²SCAN+rVV10": -4.04, "rev-vdW-DF2": -3.32, "optB88-vdW": -3.22, "spread": "0.82 eV (20%)"}, "vibrations": "from the clean face and estimated", "notes_on_the_results": {"doubts": ["No barrier was found on the path to its product, so its rate is an upper limit.", "That nothing hinders its way from the gas is the learned potential's finding alone.", "The search moved inhibitors by up to 1.7 Å across the face, and the energies include that. No barrier to those moves was calculated, so the layer may block more than this shows.", "Other bonds changed too, or an inhibitor was pushed up, and the energies include that."]}}, "notes_on_the_results": {"doubts": ["The bound precursor is partly or wholly an ion, with no bond to the face or the layer. Such ions repel, so this binding holds only for about one to a cell, and doesn't show that they would fill the sites. No hybrid checked that transfer of charge, which semilocal functionals tend to overstate."]}}}, "precursor_on_a_layer_with_one_molecule_missing": {"Mo(110)": {"note": "These take the layer as given, though r²SCAN+rVV10 doesn't show it to stay at 250 or 400 or 550 °C.", "cell": "1.54 nm², with 152 atoms in the slab and its layer, 2×2 k-points and a cutoff of 540 eV", "doubts": ["Some of these results are doubtful; see the notes after them."], "whole_molecule": {"held_by": "bonding of its Mo to the face's Mo and bonding of its Cl to the face's Mo", "shortest_distances_Å": {"its Mo to the face's Mo": 2.56}, "height_of_its_Mo_above_the_undisturbed_layer's_highest_heavy_atom_Å": -1.9, "bader_charge_of_the_bound_molecule_e": -2.31, "binding_energy_eV": {"r²SCAN+rVV10": -5.56, "rev-vdW-DF2": -4.86, "optB88-vdW": -4.8, "spread": "0.76 eV (14%)"}, "vibrations": "estimated", "desorption": {"log10_prefactor_per_second_at_400_C": 18.1, "log10_rate_constant_per_second": {"r²SCAN+rVV10": [-34.2, -22.5, -15.1], "rev-vdW-DF2": [-27.4, -17.3, -10.9], "optB88-vdW": [-26.9, -16.9, -10.5], "spread": [7.3, 5.6, 4.6]}}}, "reactions": "No further reaction was searched, since in the learned potential the precursor reacts freely with the face itself. The products of scission of its Mo–Cl bond didn't keep their bonds as DFT relaxed them.", "notes_on_the_results": {"doubts": ["The search met a form of the layer that lies 0.16 eV below the one that it was given, and its energies count from that.", "The search moved inhibitors by up to 2.3 Å across the face, and the energies include that. No barrier to those moves was calculated, so the layer may block more than this shows."]}}, "HfO₂": {"note": "These take the layer as given, though r²SCAN+rVV10 doesn't show it to stay at 250 or 400 or 550 °C.", "cell": "1.19 nm², with 141 atoms in the slab and its layer, 1×1 k-points and a cutoff of 540 eV", "doubts": ["Some of these results are doubtful; see the notes after them."], "whole_molecule": {"held_by": "no bond or hydrogen bond, going by distances", "shortest_distances_Å": {"its Cl to the face's Hf": 3.84}, "height_of_its_Mo_above_the_undisturbed_layer's_highest_heavy_atom_Å": -0.2, "bader_charge_of_the_bound_molecule_e": -0.21, "binding_energy_eV": {"r²SCAN+rVV10": -0.7, "rev-vdW-DF2": -0.62, "optB88-vdW": -0.91, "HSE06-D3(BJ)": -0.77, "spread": "0.29 eV (41%)"}, "vibrations": "estimated", "desorption": {"log10_prefactor_per_second_at_400_C": 16.5, "log10_rate_constant_per_second": {"r²SCAN+rVV10": [11.2, 12.4, 13.2], "rev-vdW-DF2": [12.0, 13.0, "at once"], "optB88-vdW": [9.1, 10.8, 11.8], "HSE06-D3(BJ)": [10.5, 11.8, 12.7], "spread": [2.9, 2.2, null]}}}, "other_reactions": [{"equation": "MoCl₅ → MoCl₄* + Cl*", "doubts": ["Some of these results are doubtful; see the notes after them."], "notes_on_the_results": {"doubts": ["Other bonds changed too, or an inhibitor was pushed up, and the energies include that."]}}], "notes_on_the_results": {"doubts": ["D3's coefficients for Mo switch near these structures, by a step of about 0.11 eV for each such atom, so HSE06-D3(BJ)'s values are less sure."]}}}, "comparison": {"about": "These are calculated steps on ideal slabs, and no forecast of whether or where a film grows, even where the methods agree. A rule that we built on such steps called 22 of 50 published cases of selective deposition rightly (44%), where always saying “no selectivity” gets 25. What follows comes from the same states as the rates above. The precursor's uptake is how often an empty site gains it for at least a second. Where the bound molecule stays that long, every collision is assumed to count, less any that a calculated saddle before that state turns back. Otherwise it's the collisions times the chance of its likeliest reaction that leaves its central atom there. It has a range where a product can fall back or carry that atom off, or where the whole molecule, if it ignored its neighbours, would fill most sites but leaves within a second, as the further step that uses that state up takes a second or no time. Where r²SCAN+rVV10 has a by-product leave within that second, its calculated exit is the further step, and gives no range. By our own criterion the inhibitor stays where a lone molecule takes the layer's form within 100 s at 100 Pa, and then can't return to the gas within a second. A form that loses an H to a metal, or an acidic one to a bare metallic nitride's N or a metal's adsorbed O (whose hop to the metal is assumed), stays instead unless it's over 0.2 eV uphill in free energy, with that H adsorbed or gone as H₂ at 0.1 Pa, and always where we lack the H's energy. The layer is then taken to be complete, unless heat removes one of its molecules, or takes one over the top of a scission on a metal (other than a β hydrogen's), within a second, which may only thin it, and the precursor then has no rate. Nor has it where a form that wouldn't last crosses such a top, or loses one of two fragments other than H, sooner than it returns to the gas. Otherwise, where no form stays the surface is taken to be clean, though a few molecules may still break there, and where only another form does, whose layer wasn't calculated, the precursor has no rate. A layer is full by our own cut-off on what a further molecule gains, and a missing molecule's site is as it was before the inhibitor came. Further bonds, cross-links and reactions of a molecule's leftover ligands are left out, and only a few sorts of loss were searched. A form that has given off a by-product is assumed not to return, though on a hydroxylated oxide it might, by taking a neighbouring OH's proton.", "the_inhibitor's_fate": {"Mo(110)": {"r²SCAN+rVV10": ["thins or decomposes", "thins or decomposes", "thins or decomposes"], "rev-vdW-DF2": ["thins or decomposes", "thins or decomposes", "thins or decomposes"], "optB88-vdW": ["thins or decomposes", "thins or decomposes", "thins or decomposes"]}, "HfO₂": {"r²SCAN+rVV10": ["is thinned by heat", "is thinned by heat", "is thinned by heat"], "rev-vdW-DF2": ["is thinned by heat", "is thinned by heat", "is thinned by heat"], "optB88-vdW": ["is thinned by heat", "is thinned by heat", "is thinned by heat"], "HSE06-D3(BJ)": ["is thinned by heat", "is thinned by heat", "is thinned by heat"], "ωB97M-V": ["is thinned by heat", "is thinned by heat", "is thinned by heat"]}}, "log10_of_the_precursor's_uptake_on_Mo(110)_over_that_on_HfO₂": {"without the inhibitor": {"r²SCAN+rVV10": [0.0, 0.0, 0.0], "rev-vdW-DF2": [0.0, 0.0, 0.0], "optB88-vdW": [0.0, 0.0, 0.0], "spread": [0.0, 0.0, 0.0]}}, "at_400_C": {"the inhibitor": "By r²SCAN+rVV10, on Mo(110) the inhibitor thins or decomposes, and on HfO₂ it is thinned by heat. On Mo(110) heat breaks up a better-held molecule of the layer in very roughly 10^-7 s (C₂H₅O* → C₂H₅* + O*, -0.8 eV), though its fragments may rejoin. What that leaves can differ from the calculated gap. On HfO₂ heat removes a better-held molecule of the layer in about 10^-10 s (C₂H₅O* + H* → EtOH, +1.1 eV), but that uses up the acidic H, and so only thins it. What that leaves can differ from the calculated gap.", "without the inhibitor": "By r²SCAN+rVV10, on Mo(110) the precursor binds by 6.8 eV and stays, and is assumed to be taken up at every collision, which is an upper limit, as any barrier on its way in is left out. On HfO₂ the precursor binds by 2.9 eV and stays, and is assumed to be taken up at every collision, which is an upper limit, as any barrier on its way in is left out. On HfO₂ the face has to rearrange to reach its bound state. Its calculated uptake is within tenfold on the two by all 3 methods. It's over 1 s⁻¹ on both by all 3 methods."}}, "run_times": {"about": "Measured hours of all the calculations that this pair draws on, most of which other records share. A card is a GPU.", "programs": ["dft", "dft", "PET-MAD-S 1.6.0", "simple-dftd3 1.7"], "r²SCAN+rVV10": {"core_hours": 1788.91}, "rev-vdW-DF2": {"core_hours": 154.96}, "optB88-vdW": {"core_hours": 160.83}, "HSE06-D3(BJ)": {"core_hours": 68.95, "card_hours": 0.3}, "ωB97M-V": {"core_hours": 41.61, "card_hours": 0.43}, "searches, and other runs": {"core_hours": 762.07, "card_hours": 0.3}}}